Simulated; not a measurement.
{"title": "First ligand exchange, on amorphous InGaZnO₄ with 6.9 OH per nm²: AlMe₃ monomer binds at O–H and loses Me as CH₄", "sort": "first ligand exchange", "process": "Steps of this sort occur in a precursor's half-cycle of atomic layer deposition. These molecules and this surface are one of many combinations that were calculated for comparison, and need not be a working process.", "equation": "O–H* + AlMe₃ → O–AlMe₂* + CH₄", "notation": "A star marks what is bound to the surface. Me is methyl. AlMe₃ arrives as a monomer. Such compounds can form dimers or chains, and the energies leave out what it takes to part those.", "surface": "amorphous InGaZnO₄ with 6.9 OH per nm²", "molecules": ["AlMe₃, trimethylaluminium (TMA)", "CH₄, methane"], "series": [{"series": "on several surfaces: AlMe₃ monomer binds at X–H and loses Me as CH₄", "what_changes": "the surface", "here": "amorphous InGaZnO₄ with 6.9 OH per nm²"}, {"series": "on amorphous InGaZnO₄ with 6.9 OH per nm²: MMe₃ binds at O–H and loses Me as CH₄", "what_changes": "the central atom M", "here": "Al (monomer)"}], "method": {"slab": "The slab was cut from a glass that the learned potential PET-MAD-S 1.6 quenched from the melt, and that r²SCAN+rVV10 relaxed to zero stress. Its lower part is held, and carries three split water molecules. That potential placed the water, and annealed the slab, and r²SCAN+rVV10 then chose among several forms. This is one patch of 1.2 nm² of one glass, whose sites differ from each other and from other patches'. For this record DFT relaxed all but the 49 held atoms of the slab's 105 (Ga₁₂In₁₂Zn₁₂H₁₄O₅₅), in a periodic cell of 10.83 by 10.76 Å at 88° (1.16 nm²) that is 27.5 Å high.", "dft": "Plane-wave PAW DFT in our DFT code, with a cutoff of 540 eV (around which the plane waves fade out), the Γ point alone, Gaussian smearing of 0.01 eV and a dipole correction. Each gas is one molecule in a box, at the same cutoff. Structures were converged on r²SCAN+rVV10's own forces, to 0.03 eV/Å unless a doubt says otherwise, by our optimiser, in which a learned potential only chooses the next point. Each energy is then a single point with a search for lower electronic states, magnetic ones included. The values in HSE06-D3(BJ), rev-vdW-DF2, RPBE and ωB97M-V are such single points on r²SCAN+rVV10's structures, and not those methods' own minima or saddles. RPBE has no dispersion term, so can put a state that dispersion binds, as it does a large adsorbed molecule, far too high.", "search": "Paths were searched with the potential PET-MAD (PET-MAD-S 1.6, learned from r²SCAN without spin), with D3(BJ) added. From 32 choices of reacting atoms it relaxed 204 poses with the bonds half made, tried to climb from 32 of them to saddles, and drove the bonds from 20 other starts, and found 34 paths, repeats included. The choices were of these sorts: at an OH bonded to one Ga, with that group's own hydrogen; at an OH bonded to two Zn, with that group's own hydrogen; at an OH bonded to one Ga and one In, with that group's own hydrogen; at an OH bonded to one Ga, with the proton of a neighbour, an OH bonded to one Ga; at an OH bonded to two Zn, with the proton of a neighbour, an OH bonded to one In and one Zn; at an OH bonded to one Ga, with the proton of a neighbour, an OH bonded to two Zn; at an OH bonded to one Ga and one In, with the proton of a neighbour, an OH bonded to one Ga and one In; at an OH bonded to one Ga and one In, with that group's own hydrogen, from a start that also touches an OH bonded to two Zn; and 3 more. A second learned potential made 192 further searches for saddles and relaxed 200 poses of the adsorbed gas. The path that is given began as the second potential's proposal. 9 of the lowest paths were then tried in DFT. The record gives one that runs downhill from the gas if there is one, and otherwise the lowest, preferring those without side reactions. Each saddle has a negative curvature in DFT, and was followed down on both sides. A lower path, or another reaction altogether, may exist. Any barrier between the gas and the path's start wasn't searched for in DFT.", "zero_point_terms": "They are harmonic, from the vibrations of 17 atoms at and around the reacting bonds, with all the others held. Each is for r²SCAN+rVV10's own states, and needn't suit a method whose value is between others.", "warnings": "The optimiser's points go through the program's interface for dynamics, which can warn of a trajectory's energy whenever the search jumps to an unrelated structure. A real change of electronic state at a given structure shows against its single point, and is then listed as a doubt."}, "known_errors": ["This sort of step missed our check against measurements. Against 4 measured apparent activation energies, of silanes with silica's OH and of water with Al–CH₃, with zero-point terms added, r²SCAN+rVV10 was off by 0.27 eV on average (31% of their mean size), and too low in 2. On the same structures the error was 0.26 eV (30%) in HSE06-D3(BJ), 0.28 eV (33%) in rev-vdW-DF2, 0.48 eV (56%) in RPBE. Of 5 differences over 0.3 eV between those cases, r²SCAN+rVV10 had the right sign in 3, and was off by 0.45 eV (55%) on average. One reference was measured in supercritical CO₂, and one is our slope through two measured rates. No barrier of a metal precursor, or on a nitride, was checked. As a rough test of energies, one molecule's ligand exchanges in r²SCAN+rVV10 released this share of a whole cycle's measured heat, which includes the film's condensation: 72% for Al₂O₃.", "In 97 random steps of this kind, searched with one potential, a second search with twice the tries found a path more than 0.1 eV lower, or one with no barrier, in 16, where barriers averaged 0.9 eV. Three slower ones hadn't ended, and neither search can find a mechanism that wasn't among its routes.", "On our structures, mostly of non-metals, VASP's single points repeated 133 of r²SCAN+rVV10's barriers to 0.008 eV on average (1% of their mean size), and 159 reaction energies to 0.012 eV (1%). A finer k-mesh moved such values by under 0.01 eV on average (under 1%), and by 0.17 eV at most.", "Energies are electronic ones, extrapolated to no smearing, with no zero-point, thermal or entropy terms and no spin–orbit coupling. They hold for this slab and coverage, and the slab's size wasn't varied for this case."], "reacting_bonds": {"site_and_mechanism": "at an OH bonded to one Ga and one In, with that group's own hydrogen", "bonds_to_form": ["H96–C111", "Al106–O82"], "bonds_to_break": ["O82–H96", "Al106–C111"]}, "outcome": "One saddle was found on the path.", "values": [{"quantity": "barrier", "definition": "The energy of the saddle less that of the adsorbed complex. The path itself starts 0.08 eV above the latter, and no barrier between those two was calculated.", "eV": {"r²SCAN+rVV10": 0.47, "HSE06-D3(BJ)": 0.54, "rev-vdW-DF2": 0.39, "RPBE": 0.49, "ωB97M-V": 0.58}, "agreement": "The slab's 4 methods with dispersion span 0.19 eV, or 40% of r²SCAN+rVV10's value.", "zero_point_term_to_add_eV": {"r²SCAN+rVV10": -0.11}}, {"quantity": "saddle's energy from the gas", "definition": "The energy of the saddle less that of the reactants apart. It's negative where the saddle lies below the gas's level.", "eV": {"r²SCAN+rVV10": -1.39, "HSE06-D3(BJ)": -1.33, "rev-vdW-DF2": -1.19, "RPBE": -0.26, "ωB97M-V": -1.21}, "agreement": "The slab's 4 methods with dispersion agree on the sign, and span 0.20 eV, or 14% of r²SCAN+rVV10's value. RPBE, without dispersion, has the same sign as r²SCAN+rVV10.", "zero_point_term_to_add_eV": {"r²SCAN+rVV10": -0.03}}, {"quantity": "reverse barrier", "definition": "The energy of the saddle less that of the path's end.", "eV": {"r²SCAN+rVV10": 1.94, "HSE06-D3(BJ)": 1.99, "rev-vdW-DF2": 1.88, "RPBE": 1.91, "ωB97M-V": 2.14}, "agreement": "The slab's 4 methods with dispersion span 0.26 eV, or 13% of r²SCAN+rVV10's value.", "zero_point_term_to_add_eV": {"r²SCAN+rVV10": -0.1}}, {"quantity": "adsorption energy", "definition": "The energy of the adsorbed complex less that of the reactants apart. It's negative where the gas binds, before it reacts. Only places near the reacting sites were searched.", "eV": {"r²SCAN+rVV10": -1.86, "HSE06-D3(BJ)": -1.87, "rev-vdW-DF2": -1.59, "RPBE": -0.75, "ωB97M-V": -1.79}, "agreement": "The slab's 4 methods with dispersion agree on the sign, and span 0.28 eV, or 15% of r²SCAN+rVV10's value. RPBE, without dispersion, has the same sign as r²SCAN+rVV10.", "zero_point_term_to_add_eV": {"r²SCAN+rVV10": 0.08}}, {"quantity": "reaction energy", "definition": "The energy of the products apart less that of the reactants apart. It's negative where the step releases energy. The surface after was relaxed from this path's end, and may not be in its lowest form.", "eV": {"r²SCAN+rVV10": -3.04, "HSE06-D3(BJ)": -3.03, "rev-vdW-DF2": -2.85, "RPBE": -2.33, "ωB97M-V": -3.05}, "agreement": "The slab's 4 methods with dispersion agree on the sign, and span 0.20 eV, or 7% of r²SCAN+rVV10's value. RPBE, without dispersion, has the same sign as r²SCAN+rVV10.", "zero_point_term_to_add_eV": {"r²SCAN+rVV10": 0.04}}, {"quantity": "reaction energy to the lowest product found", "definition": "The same equation's energy, to the lowest product of a separate search over sites and conformers, which a learned potential proposed and DFT relaxed. No path to that product was calculated. This case's series take this value. Its route or site, before it relaxed: at an OH bonded to one Ga and one In, with that group's own hydrogen, from a start that also touches an O atom bonded to two Ga and one In. In it O54 is bonded to Ga51, Ga65 and In59; O76 is bonded to Ga65, Al106 and In63; Al106 is bonded to O76, O100, C115 and C107.", "eV": {"r²SCAN+rVV10": -3.15, "HSE06-D3(BJ)": -3.23, "rev-vdW-DF2": -2.97, "RPBE": -2.6, "ωB97M-V": -3.13}, "agreement": "The slab's 4 methods with dispersion agree on the sign, and span 0.26 eV, or 8% of r²SCAN+rVV10's value. RPBE, without dispersion, has the same sign as r²SCAN+rVV10."}, {"quantity": "reaction energy before anything leaves", "definition": "The energy of the path's end less that of the reactants apart.", "eV": {"r²SCAN+rVV10": -3.33, "HSE06-D3(BJ)": -3.32, "rev-vdW-DF2": -3.07, "RPBE": -2.17, "ωB97M-V": -3.35}, "agreement": "The slab's 4 methods with dispersion agree on the sign, and span 0.28 eV, or 8% of r²SCAN+rVV10's value. RPBE, without dispersion, has the same sign as r²SCAN+rVV10.", "zero_point_term_to_add_eV": {"r²SCAN+rVV10": 0.07}}, {"quantity": "desorption energy of what leaves", "definition": "The energy of the products apart less that of the path's end. It includes the surface's relaxation afterwards, and no barrier to it was searched for.", "eV": {"r²SCAN+rVV10": 0.29, "HSE06-D3(BJ)": 0.29, "rev-vdW-DF2": 0.22, "RPBE": -0.15, "ωB97M-V": 0.3}, "agreement": "The slab's 4 methods with dispersion agree on the sign, and span 0.08 eV, or 28% of r²SCAN+rVV10's value. RPBE, without dispersion, has the opposite sign to r²SCAN+rVV10.", "zero_point_term_to_add_eV": {"r²SCAN+rVV10": -0.04}}], "rate_constants": {"about": "log₁₀ of rates in s⁻¹ over one saddle at one site, by harmonic transition-state theory. Each takes its method's energies, and r²SCAN+rVV10's quantum vibrations of the atoms that the zero-point terms cover, with those under 50 cm⁻¹ raised to that. The spread is that of the methods with dispersion. It isn't the whole error, since tunnelling, other paths, anharmonic motion and the other atoms' entropy are left out. None is given where a barrier is too low for the theory, or from a molecule that the method binds by under 3kT. They haven't been checked against measurements, and aren't rates of growth or etching.", "tables": [{"of": "From the adsorbed complex over the saddle. The molecule can desorb instead, so this doesn't rank gases by how readily they react.", "rates": [{"celsius": 100, "log10_per_second": {"r²SCAN+rVV10": 7.6, "HSE06-D3(BJ)": 6.5, "rev-vdW-DF2": 8.6, "RPBE": 7.2, "ωB97M-V": 6.1}, "spread_in_decades": 2.5}, {"celsius": 200, "log10_per_second": {"r²SCAN+rVV10": 8.6, "HSE06-D3(BJ)": 7.8, "rev-vdW-DF2": 9.4, "RPBE": 8.3, "ωB97M-V": 7.5}, "spread_in_decades": 1.9}, {"celsius": 300, "log10_per_second": {"r²SCAN+rVV10": 9.3, "HSE06-D3(BJ)": 8.6, "rev-vdW-DF2": 10.0, "RPBE": 9.1, "ωB97M-V": 8.3}, "spread_in_decades": 1.7}, {"celsius": 400, "log10_per_second": {"r²SCAN+rVV10": 9.8, "HSE06-D3(BJ)": 9.2, "rev-vdW-DF2": 10.3, "RPBE": 9.6, "ωB97M-V": 9.0}, "spread_in_decades": 1.3}]}, {"of": "Backwards from the path's end over the saddle. The molecule can desorb instead, so this doesn't rank gases by how readily they react.", "rates": [{"celsius": 100, "log10_per_second": {"r²SCAN+rVV10": -13.6, "HSE06-D3(BJ)": -14.3, "rev-vdW-DF2": -12.8, "RPBE": null, "ωB97M-V": -16.3}, "spread_in_decades": 3.5}, {"celsius": 200, "log10_per_second": {"r²SCAN+rVV10": -8.4, "HSE06-D3(BJ)": -9.0, "rev-vdW-DF2": -7.9, "RPBE": null, "ωB97M-V": -10.6}, "spread_in_decades": 2.7}, {"celsius": 300, "log10_per_second": {"r²SCAN+rVV10": -5.1, "HSE06-D3(BJ)": -5.5, "rev-vdW-DF2": -4.6, "RPBE": null, "ωB97M-V": -6.9}, "spread_in_decades": 2.3}, {"celsius": 400, "log10_per_second": {"r²SCAN+rVV10": -2.7, "HSE06-D3(BJ)": -3.1, "rev-vdW-DF2": -2.3, "RPBE": null, "ωB97M-V": -4.2}, "spread_in_decades": 1.9}]}]}, "notes": ["Where two minima follow each other on the path, the saddle between them wasn't located. They can differ in conformation or in bonding."], "states": {"about": "All of these are r²SCAN+rVV10's, unless a key names another method. An atom's number is its place in the cell, and a bonded neighbour is any atom within about 1.3 times the sum of the covalent radii, which at a saddle can be a mere contact. Energies count from the surface before the step, with any arriving gas far away. An imaginary wavenumber is from DFT's curvature along a direction that the optimiser's model gave, so its size is a lower limit. Stiff vibrations are the harmonic ones above 1300 cm⁻¹, of the atoms around the reacting bonds alone. A slab's gap and edges are those of the whole thin slab at its k-points, surface states and underside included, so they aren't the material's own. Where a molecule has no bound empty level, its LUMO is a state of its box. The dipole is the whole cell's, and is positive where its positive end is on top.", "in_order": [{"state": "the surface before the step", "is": "a minimum", "lengths_Å": {"O82–H96": 0.96}, "stiff_vibrations_per_cm": [3836], "bonded_neighbours_Å": {"O82": "H96 0.96, Ga84 1.95, In63 2.11", "H96": "O82 0.96"}, "bader_charges_e": {"O82": -1.25, "H96": 0.6}, "gap_eV": {"r²SCAN+rVV10": 1.91, "HSE06-D3(BJ)": 3.06}, "band_edges_from_the_vacuum_eV": {"r²SCAN+rVV10": {"highest_filled": -5.87, "lowest_empty": -3.96}, "HSE06-D3(BJ)": {"highest_filled": -6.7, "lowest_empty": -3.64}}, "dipole_e_Å": -0.32}, {"state": "the arriving gas", "is": "a molecule of AlC₃H₉", "lengths_Å": {"Al106–C111": 1.95}, "bonded_neighbours_Å": {"Al106": "C107 1.95, C111 1.95, C115 1.95", "C111": "H112 1.09, H113 1.09, H114 1.10, Al106 1.95"}, "bader_charges_e": {"Al106": 2.35, "C111": -0.75}, "homo_lumo_gap_eV": {"r²SCAN+rVV10": 5.74, "HSE06-D3(BJ)": 6.39}}, {"state": "the adsorbed complex", "is": "a minimum off the path, the lowest that was found with the gas whole, which may lie at another site", "energy_eV": -1.86, "lengths_Å": {"Al106–C111": 1.97, "Al106–O66": 1.89, "Al106–Ga81": 3.29}, "bonded_neighbours_Å": {"O66": "H102 0.99, Ga81 1.83, Al106 1.89", "Ga81": "O66 1.83, O79 1.83, O67 1.84, O69 1.87", "Al106": "O66 1.89, C111 1.97, C115 1.99, C107 2.00", "C111": "H113 1.09, H112 1.10, H114 1.10, Al106 1.97"}, "bader_charges_e": {"O66": -1.4, "Ga81": 1.95, "Al106": 2.43, "C111": -0.7, "sum over the atoms from the gas": 0.05}, "gap_eV": {"r²SCAN+rVV10": 1.56, "HSE06-D3(BJ)": 2.48}, "dipole_e_Å": -0.69, "other_bonds_since_the_reactants": "O66–Al106 formed"}, {"state": "the path's start", "is": "a minimum", "energy_eV": -1.78, "lengths_Å": {"H96–C111": 2.04, "Al106–O82": 3.29, "O82–H96": 0.97, "Al106–C111": 2.01}, "other_bonds_since_the_reactants": "O69–Al106 formed"}, {"state": "the saddle", "is": "a saddle", "energy_eV": -1.39, "lengths_Å": {"H96–C111": 1.36, "Al106–O82": 2.95, "O82–H96": 1.27, "Al106–C111": 2.14}, "angles_deg": {"O82–H96–C111": 171, "Al106–C111–H96": 72, "H96–O82–Al106": 40, "C111–Al106–O82": 60}, "imaginary_wavenumber_per_cm": 985, "bonded_neighbours_Å": {"O82": "Ga84 1.86, In63 2.06", "H96": "C111 1.36", "Al106": "O69 1.82, C107 1.96, C115 1.97, C111 2.14", "C111": "H112 1.09, H113 1.09, H114 1.10, H96 1.36, Al106 2.14"}, "bader_charges_e": {"O82": -1.26, "H96": 0.45, "Al106": 2.44, "C111": -0.62}, "gap_eV": {"r²SCAN+rVV10": 1.89, "HSE06-D3(BJ)": 2.98}, "dipole_e_Å": -0.46, "other_bonds_since_the_reactants": "O69–Al106 formed"}, {"state": "intermediate 1", "is": "a minimum", "energy_eV": -1.73, "lengths_Å": {"H96–C111": 1.1, "Al106–O82": 3.32, "O82–H96": 2.12, "Al106–C111": 2.66}, "other_bonds_since_the_reactants": "O69–Al106 formed, and O69–Ga84 parted"}, {"state": "the path's end", "is": "a minimum", "energy_eV": -3.33, "lengths_Å": {"H96–C111": 1.09, "Al106–O82": 1.82, "O82–H96": 3.43, "Al106–C111": 4.76}, "bonded_neighbours_Å": {"O82": "Al106 1.82, Ga84 1.89, In63 2.08", "H96": "C111 1.09", "Al106": "O82 1.82, O69 1.87, C115 1.96, C107 1.97", "C111": "H114 1.09, H113 1.09, H96 1.09, H112 1.09"}, "bader_charges_e": {"O82": -1.45, "H96": 0.0, "Al106": 2.46, "C111": -0.03}, "gap_eV": {"r²SCAN+rVV10": 1.7, "HSE06-D3(BJ)": 2.62}, "dipole_e_Å": -0.64, "other_bonds_since_the_reactants": "O69–Al106 formed"}, {"state": "the surface after the step", "is": "a minimum", "lengths_Å": {"Al106–O82": 1.82}, "bonded_neighbours_Å": {"O82": "Al106 1.82, Ga84 1.89, In63 2.08", "Al106": "O82 1.82, O69 1.87, C115 1.95, C107 1.97"}, "bader_charges_e": {"O82": -1.44, "Al106": 2.46}, "gap_eV": {"r²SCAN+rVV10": 1.68, "HSE06-D3(BJ)": 2.61}, "band_edges_from_the_vacuum_eV": {"r²SCAN+rVV10": {"highest_filled": -6.17, "lowest_empty": -4.49}, "HSE06-D3(BJ)": {"highest_filled": -6.79, "lowest_empty": -4.18}}, "dipole_e_Å": -0.67, "other_bonds_since_the_reactants": "O69–Al106 formed"}, {"state": "the leaving gas", "is": "a molecule of CH₄", "lengths_Å": {"H96–C111": 1.09}, "bonded_neighbours_Å": {"H96": "C111 1.09", "C111": "H96 1.09, H113 1.09, H114 1.09, H112 1.09"}, "bader_charges_e": {"H96": -0.01, "C111": 0.02}, "homo_lumo_gap_eV": {"r²SCAN+rVV10": 9.74, "HSE06-D3(BJ)": 10.18}}]}, "structures": {"about": "Positions in Å of the reacting groups and the atoms that hold them, with the vacuum along +z. The slab is periodic in its plane, so two bonded atoms may be printed a cell apart. The minima and saddles are r²SCAN+rVV10's.", "the path's start": "In63 1.55 2.55 16.09; O69 -0.62 6.66 17.02; O82 0.96 4.28 17.13; Ga84 0.19 5.30 15.71; H96 0.56 4.37 18.01; Al106 -0.24 6.80 18.86; C107 1.59 7.56 18.82; H108 1.60 8.58 18.40; H109 2.27 6.95 18.22; H110 2.05 7.64 19.81; C111 -0.45 4.98 19.67; H112 0.41 4.30 19.78; H113 -1.28 4.39 19.26; H114 -0.74 5.19 20.71; C115 -1.70 8.00 19.53; H116 -2.24 7.53 20.36; H117 -1.30 8.94 19.93; H118 -2.48 8.25 18.80", "the saddle": "In63 1.51 2.57 16.15; O69 -0.59 6.67 17.03; O82 0.88 4.26 17.13; Ga84 0.22 5.23 15.69; H96 0.33 4.53 18.24; Al106 0.07 6.60 18.73; C107 1.98 7.06 18.67; H108 2.10 8.14 18.57; H109 2.50 6.58 17.83; H110 2.52 6.77 19.58; C111 -0.33 4.62 19.43; H112 -0.11 3.55 19.48; H113 -1.42 4.71 19.42; H114 0.04 5.00 20.39; C115 -1.13 7.67 19.87; H116 -1.14 7.34 20.91; H117 -0.82 8.72 19.88; H118 -2.17 7.64 19.53", "the path's end": "In63 1.46 2.64 16.13; O69 -0.55 6.65 17.04; O82 0.79 4.37 17.06; Ga84 0.16 5.26 15.52; H96 -1.95 2.49 17.93; Al106 0.46 5.68 18.28; C107 2.12 6.71 18.57; H108 1.93 7.76 18.79; H109 2.77 6.68 17.68; H110 2.72 6.32 19.40; C111 -3.01 2.43 18.18; H112 -3.50 1.72 17.51; H113 -3.48 3.40 18.06; H114 -3.12 2.10 19.21; C115 -0.69 5.11 19.76; H116 -0.27 4.25 20.29; H117 -0.83 5.90 20.50; H118 -1.69 4.82 19.42"}, "run_times": ["search for the step's paths with the learned potential PET-MAD and D3(BJ) (118 atoms): 4,061 s on 16 vCPUs (Intel Xeon).", "first guesses at the step's saddles with the learned potential PET-MAD and D3(BJ) (118 atoms): 409 s on 16 vCPUs (AMD EPYC).", "searches for saddles and their ends with a learned potential, and not DFT, 3 runs (118 atoms): 18 to 224 s each on one shared H100.", "turning groups about their bonds, with no energies: 2 s on 4 vCPUs (AMD EPYC).", "relaxations with a learned potential, and not DFT, 2 runs (113 to 118 atoms): 32 to 46 s each on one shared H100.", "checks of the proposed structures with the learned potential PET-MAD and D3(BJ), 2 runs (118 atoms): 55 to 181 s each on 8 vCPUs (AMD EPYC).", "r²SCAN+rVV10 relaxation in our DFT code, with the learned potential PET-MAD choosing the steps, 10 runs (105 to 118 atoms): 43 to 156 s each on 16 vCPUs (AMD EPYC, AMD EPYC 9755, Intel Xeon, Intel Xeon 6975P-C).", "r²SCAN+rVV10 single point in our DFT code, with a search for lower electronic states, 14 runs (105 to 118 atoms): 49 to 195 s each on 16 vCPUs (AMD EPYC, AMD EPYC 9755, Intel Xeon).", "r²SCAN+rVV10 relaxation of a molecule in our DFT code, with the learned potential PET-MAD choosing the steps, 3 runs (5 to 13 atoms): 16 to 27 s each on 8 vCPUs (AMD EPYC, AMD EPYC 9755).", "r²SCAN+rVV10 single point of a molecule in our DFT code, with a search for lower electronic states, 3 runs (5 to 13 atoms): 15 to 34 s each on 8 vCPUs (AMD EPYC, AMD EPYC 9755).", "r²SCAN+rVV10 search for saddles and their ends in our DFT code, with the learned potential PET-MAD choosing the steps (118 atoms): 3,036 s on 16 vCPUs (Intel Xeon).", "search for the lowest product with the learned potential PET-MAD and D3(BJ) (118 atoms): 458 s on 16 vCPUs (Intel Xeon).", "rev-vdW-DF2 single point in our DFT code, with a search for lower electronic states, 2 runs (105 to 113 atoms): 50 to 64 s each on 16 vCPUs (AMD EPYC, Intel Xeon).", "RPBE single point in our DFT code, with a search for lower electronic states, 2 runs (105 to 113 atoms): 43 to 49 s each on 16 vCPUs (AMD EPYC, Intel Xeon).", "HSE06-D3(BJ) single point in our DFT code, with a search for lower electronic states (113 atoms): 217 s on 16 vCPUs (AMD EPYC).", "ωB97M-V single point in our DFT code, with a search for lower electronic states (113 atoms): 578 s on 16 vCPUs (AMD EPYC).", "rev-vdW-DF2 single point of a molecule in our DFT code, with a search for lower electronic states, 2 runs (5 to 13 atoms): 18 to 19 s each on 8 vCPUs (AMD EPYC, Intel Xeon).", "RPBE single point of a molecule in our DFT code, with a search for lower electronic states, 2 runs (5 to 13 atoms): 8 to 9 s each on 8 vCPUs (AMD EPYC, Intel Xeon).", "HSE06-D3(BJ) single point of a molecule in our DFT code, with a search for lower electronic states, 2 runs (5 to 13 atoms): 17 to 23 s each on 8 vCPUs (AMD EPYC, Intel Xeon).", "ωB97M-V single point of a molecule in our DFT code, with a search for lower electronic states, 2 runs (5 to 13 atoms): 53 to 65 s each on 8 vCPUs (AMD EPYC, Intel Xeon).", "HSE06-D3(BJ) single point in our DFT code, with a search for lower electronic states (105 atoms): 19 s on one H200.", "ωB97M-V single point in our DFT code, with a search for lower electronic states (105 atoms): 21 s on one H200.", "rev-vdW-DF2 single points on 4 structures in our DFT code, with a search for lower electronic states (118 atoms): 191 s on 16 vCPUs (AMD EPYC).", "RPBE single points on 4 structures in our DFT code, with a search for lower electronic states (118 atoms): 109 s on 16 vCPUs (AMD EPYC).", "HSE06-D3(BJ) single points on 4 structures in our DFT code, with a search for lower electronic states (118 atoms): 1,112 s on 16 vCPUs (AMD EPYC).", "ωB97M-V single points on 4 structures in our DFT code, with a search for lower electronic states (118 atoms): 2,669 s on 16 vCPUs (AMD EPYC).", "r²SCAN+rVV10 force constants by finite differences in our DFT code, 5 runs (105 to 118 atoms): 258 to 2,376 s each on 16 vCPUs (AMD EPYC, Intel Xeon).", "r²SCAN+rVV10 force constants by finite differences in our DFT code, 2 runs (5 to 13 atoms): 106 to 294 s each on 8 vCPUs (AMD EPYC, Intel Xeon)."]}